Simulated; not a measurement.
{"formula": "ScPdGa", "space_group": "Pnma", "property": "shifts of the vibrations at Γ with pressure", "method": {"name": "harmonic modes at Γ, from force constants by perturbation theory in r²SCAN, in cells with 2% less and more volume, with the shape and atoms relaxed", "program": "The DFT code, with our own scripts for the modes and their slopes", "known_error": "In our only test on a metal, Sb, the slope was nearly twice the measured one, while in 14 insulators without moments, half of 62 measured slopes, all under 10 cm⁻¹ per GPa, were met within 0.4."}, "notes": ["A Grüneisen parameter is −d ln ν/d ln V, and a slope is that times the frequency over the bulk modulus, both at zero pressure and 0 K.", "In our tests, two codes' Grüneisen parameters differed by up to 0.15 for lines above 170 cm⁻¹, and mostly by up to 0.4 for those from 90 to 150, and none under 90 was compared. For a line near 90 cm⁻¹ that pressure softens fast, they were −5.9 and −4.4.", "In our tests on 20 non-magnetic metals in r²SCAN, 1.5 times the k-points along each axis changed the highest line's Grüneisen parameter by 3% or less in 18, and by 10 and 14% in the other two.", "The k-points can move a metal's low modes far: in our tests a denser mesh raised one by half in one metal, and made a large imaginary one real in another."], "caution": "Some of these results are doubtful; see the notes after them.", "structure": {"cell": {"a": 6.279, "b": 4.373, "c": 7.534}, "sites": [["Sc", "4c", -0.0088, 0.25, 0.2172], ["Pd", "4c", 0.23, 0.25, 0.5877], ["Ga", "4c", 0.299, 0.25, 0.9189]], "relaxed_in": "r²SCAN", "starting_structure": "a calculated one from the Materials Project"}, "values": {"highest_mode_slope_cm-1_per_GPa": 5.4, "highest_mode_gruneisen_parameter": 2.25, "least_gruneisen_parameter_of_modes_from_50_cm-1": 0.7, "modes": [{"frequency_cm-1": 57, "symmetry": "Ag", "allowed_in": "Raman", "gruneisen_parameter": 1.6, "slope_cm-1_per_GPa": 0.8, "kinetic_energy_and_motion": "Ga 50%, Pd 36%"}, {"frequency_cm-1": 76, "symmetry": "B1u", "allowed_in": "infrared", "gruneisen_parameter": 1.9, "slope_cm-1_per_GPa": 1.3, "kinetic_energy_and_motion": "Pd 84%, Ga 15%"}, {"frequency_cm-1": 88, "symmetry": "B3g", "allowed_in": "Raman", "gruneisen_parameter": 2.4, "slope_cm-1_per_GPa": 1.9, "kinetic_energy_and_motion": "Pd 68%, Ga 32%"}, {"frequency_cm-1": 89, "symmetry": "Au", "allowed_in": "neither Raman nor infrared", "gruneisen_parameter": 1.8, "slope_cm-1_per_GPa": 1.5, "kinetic_energy_and_motion": "Pd 70%, Ga 30%"}, {"frequency_cm-1": 91, "symmetry": "B1g", "allowed_in": "Raman", "gruneisen_parameter": 2.2, "slope_cm-1_per_GPa": 1.8, "kinetic_energy_and_motion": "Pd 57%, Ga 37%"}, {"frequency_cm-1": 92, "symmetry": "Ag", "allowed_in": "Raman", "gruneisen_parameter": 0.7, "slope_cm-1_per_GPa": 0.6, "kinetic_energy_and_motion": "Pd 90%"}, {"frequency_cm-1": 100, "symmetry": "Ag", "allowed_in": "Raman", "gruneisen_parameter": 1.1, "slope_cm-1_per_GPa": 1.0, "kinetic_energy_and_motion": "Ga 51%, Pd 38%"}, {"frequency_cm-1": 105, "symmetry": "B2g", "allowed_in": "Raman", "gruneisen_parameter": 0.7, "slope_cm-1_per_GPa": 0.7, "kinetic_energy_and_motion": "Pd 77%, Ga 22%"}, {"frequency_cm-1": 114, "symmetry": "B3u", "allowed_in": "infrared", "gruneisen_parameter": 1.4, "slope_cm-1_per_GPa": 1.4, "kinetic_energy_and_motion": "Pd 52%, Ga 43%"}, {"frequency_cm-1": 127, "symmetry": "B1u", "allowed_in": "infrared", "gruneisen_parameter": 1.3, "slope_cm-1_per_GPa": 1.5, "kinetic_energy_and_motion": "Ga 81%, Pd 15%"}, {"frequency_cm-1": 130, "symmetry": "B2g", "allowed_in": "Raman", "gruneisen_parameter": 1.6, "slope_cm-1_per_GPa": 1.9, "kinetic_energy_and_motion": "Pd 51%, Ga 39%"}, {"frequency_cm-1": 135, "symmetry": "B3u", "allowed_in": "infrared", "gruneisen_parameter": 1.9, "slope_cm-1_per_GPa": 2.3, "kinetic_energy_and_motion": "Pd 65%, Sc 18%, Ga 17%"}, {"frequency_cm-1": 146, "symmetry": "B2g", "allowed_in": "Raman", "gruneisen_parameter": 1.2, "slope_cm-1_per_GPa": 1.7, "kinetic_energy_and_motion": "Ga 63%, Pd 33%"}, {"frequency_cm-1": 147, "symmetry": "B1g", "allowed_in": "Raman", "gruneisen_parameter": 1.5, "slope_cm-1_per_GPa": 1.9, "kinetic_energy_and_motion": "Sc 67%, Pd 25%"}, {"frequency_cm-1": 157, "symmetry": "Ag", "allowed_in": "Raman", "gruneisen_parameter": 2.3, "slope_cm-1_per_GPa": 3.3, "kinetic_energy_and_motion": "Sc 97%"}, {"frequency_cm-1": 163, "symmetry": "B3g", "allowed_in": "Raman", "gruneisen_parameter": 2.3, "slope_cm-1_per_GPa": 3.4, "kinetic_energy_and_motion": "Sc 97%"}, {"frequency_cm-1": 168, "symmetry": "B2g", "allowed_in": "Raman", "gruneisen_parameter": 1.8, "slope_cm-1_per_GPa": 2.7, "kinetic_energy_and_motion": "Sc 40%, Pd 37%, Ga 23%"}, {"frequency_cm-1": 170, "symmetry": "Au", "allowed_in": "neither Raman nor infrared", "gruneisen_parameter": 1.96, "slope_cm-1_per_GPa": 3.0, "kinetic_energy_and_motion": "Sc 99%"}, {"frequency_cm-1": 174, "symmetry": "B3u", "allowed_in": "infrared", "gruneisen_parameter": 2.02, "slope_cm-1_per_GPa": 3.2, "kinetic_energy_and_motion": "Sc 75%, Pd 20%"}, {"frequency_cm-1": 175, "symmetry": "B2u", "allowed_in": "infrared", "gruneisen_parameter": 2.36, "slope_cm-1_per_GPa": 3.8, "kinetic_energy_and_motion": "Sc 61%, Pd 37%"}, {"frequency_cm-1": 176, "symmetry": "B1u", "allowed_in": "infrared", "gruneisen_parameter": 2.27, "slope_cm-1_per_GPa": 3.6, "kinetic_energy_and_motion": "Sc 56%, Pd 39%"}, {"frequency_cm-1": 188, "symmetry": "B3u", "allowed_in": "infrared", "gruneisen_parameter": 1.83, "slope_cm-1_per_GPa": 3.1, "kinetic_energy_and_motion": "Sc 63%, Ga 27%"}, {"frequency_cm-1": 202, "symmetry": "Ag", "allowed_in": "Raman", "gruneisen_parameter": 2.05, "slope_cm-1_per_GPa": 3.7, "kinetic_energy_and_motion": "Sc 68%, Ga 28%"}, {"frequency_cm-1": 207, "symmetry": "B3u", "allowed_in": "infrared", "gruneisen_parameter": 1.53, "slope_cm-1_per_GPa": 2.9, "kinetic_energy_and_motion": "Ga 76%, Sc 19%"}, {"frequency_cm-1": 209, "symmetry": "B2g", "allowed_in": "Raman", "gruneisen_parameter": 1.67, "slope_cm-1_per_GPa": 3.2, "kinetic_energy_and_motion": "Sc 64%, Ga 35%"}, {"frequency_cm-1": 217, "symmetry": "Ag", "allowed_in": "Raman", "gruneisen_parameter": 1.69, "slope_cm-1_per_GPa": 3.3, "kinetic_energy_and_motion": "Ga 69%, Pd 30%"}, {"frequency_cm-1": 218, "symmetry": "B3g", "allowed_in": "Raman", "gruneisen_parameter": 1.59, "slope_cm-1_per_GPa": 3.1, "kinetic_energy_and_motion": "Ga 66%, Pd 31%"}, {"frequency_cm-1": 219, "symmetry": "Au", "allowed_in": "neither Raman nor infrared", "gruneisen_parameter": 1.66, "slope_cm-1_per_GPa": 3.3, "kinetic_energy_and_motion": "Ga 70%, Pd 29%"}, {"frequency_cm-1": 222, "symmetry": "B2u", "allowed_in": "infrared", "gruneisen_parameter": 1.72, "slope_cm-1_per_GPa": 3.5, "kinetic_energy_and_motion": "Ga 67%, Sc 19%"}, {"frequency_cm-1": 226, "symmetry": "B1u", "allowed_in": "infrared", "gruneisen_parameter": 1.73, "slope_cm-1_per_GPa": 3.5, "kinetic_energy_and_motion": "Ga 64%, Sc 22%"}, {"frequency_cm-1": 242, "symmetry": "B1g", "allowed_in": "Raman", "gruneisen_parameter": 1.91, "slope_cm-1_per_GPa": 4.2, "kinetic_energy_and_motion": "Ga 55%, Sc 27%, Pd 18%"}, {"frequency_cm-1": 251, "symmetry": "B1u", "allowed_in": "infrared", "gruneisen_parameter": 2.27, "slope_cm-1_per_GPa": 5.1, "kinetic_energy_and_motion": "Sc 97%"}, {"frequency_cm-1": 265, "symmetry": "B2g", "allowed_in": "Raman", "gruneisen_parameter": 2.25, "slope_cm-1_per_GPa": 5.4, "kinetic_energy_and_motion": "Sc 82%, Ga 18%"}], "bulk_modulus_GPa": 111, "percent_change_of_axes_for_1_percent_of_volume": {"a": 0.64, "b": 0.2, "c": 0.16}}, "ground_state": {"method": "r²SCAN", "program": "dft", "energy_above_hull_meV_per_atom": 0, "magnetic_order": "none"}, "notes_on_the_results": {"notes": ["If it's really a metal, free electrons largely hide the infrared lines.", "A separate calculation of its harmonic spectrum, by frozen waves, found no imaginary mode at its own wavevectors.", "The remaining notes are on the crystal's structure and ground state.", "Learned potentials relaxed some other structures of this formula and put them higher, and DFT didn't calculate them, so one may still be lower."]}, "run_times": {"this_property": ["r²SCAN relaxation in a fixed cell, 6 runs (12 atoms, 420 k-points): from 16 s (2 steps) to 26 s (4 steps) on 16 vCPUs (AMD EPYC), summing to 2.0 min.", "r²SCAN DFPT Γ-point phonons with their ground state, 3 runs (12 atoms, 420 k-points): 21 to 25 min each on 16 vCPUs (AMD EPYC), summing to 68 min.", "Together these used 19 vCPU-hours."]}}